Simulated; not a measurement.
{"film": "amorphous In–Ga–Zn oxide (In:Ga:Zn = 1:3:2)", "defect": "one added H", "series": "Added H atoms in amorphous In–Ga–Zn oxide (In:Ga:Zn = 1:3:2), from site to site", "method": "Plane-wave PAW DFT in our DFT code, at the one k-point (¼, ¼, ¼) and at the film's own fixed lattice. r²SCAN found the structures, with the middle of a smooth cutoff at 330 eV in the searches and then at 540 eV. HSE06, DD-PBE0 and HISS are single points at those structures, at 510 eV. DD-PBE0 has 1/ε∞ = 0.294 of exact exchange, by the film's calculated ε∞, and HISS is a double range-separated hybrid. An even number of electrons was relaxed without spin, and then tested for a lower magnetic state in r²SCAN, but in the hybrids only at saddles with a narrow gap. \"HSE06, relaxed\" is no single point, but has each structure converged again in HSE06. At each charge DFT relaxed starting structures about the site, and for a full shell that stayed there a learned potential proposed more. The lowest form at the site was taken, which needn't be the lowest in the cell. Where hops were searched, it then settled, step by step, into any lower minimum that it reaches with its electrons kept, either over less than 0.2 eV or, if that minimum is no hop away, by a way no higher than its lowest hop. Values are for the settled form unless they say otherwise. H was searched throughout one sphere, of radius 3.5 Å about an O, so its forms lie at different places. At +1 it's a hydroxyl. At −1 it was searched as H⁻ on metal, and separately as a hydroxyl beside two electrons that metals trap within 4.2 Å of the H, and a level takes the lower of those in each method unless it says otherwise. That second search mostly began by drawing two metals together as the O between them made way. It had no learned potential, hops or settling, so how fast its form arises is unknown, and charge 0 wasn't started from it. A hop moves an O or H by over 1.5 Å to another site, or changes what an H is bonded to. It keeps any trapped electrons at every minimum and saddle on its way, and in r²SCAN has a barrier back of at least 0.15 eV. Its barrier is r²SCAN's highest saddle over the start, with no zero-point energy or correction for images. Where it has several, those within 0.1 eV of that one were tested too, and some lower ones, as where its prefactor is large. Its rate adds the waiting time over any of them that lengthens the wait by a quarter or more in some method. An untested one may still be the slowest. A rate is along that one way, and counts no time in any minimum but the start. A hop's end may fall further. A single hop may be undone, so these aren't the activation energies of diffusion. Climbing-image nudged elastic bands (NEBs) ran towards the likeliest neighbouring minima. A saddle was sought at each hump, and any that converged was relaxed down both sides, until saddles, or NEBs with no hump, joined the two ends, or a few rounds had run. The lowest hops found are given, with each sort of end in turn. Rates are from harmonic transition-state theory with quantum modes and no thermal expansion, times Skodje and Truhlar's tunnelling factor for a parabolic barrier. A prefactor is one saddle's rate divided by exp(−barrier/kT), so it includes the zero-point energy, which the barrier leaves out. Every method's rate has r²SCAN's prefactor, in which any other mode within 15 cm⁻¹ of zero counts as 15. The modes are the whole cell's, at the lower cutoff. Structures and charges are r²SCAN's. In, Ga and Zn count as bonded to O within 2.65, 2.35 and 2.5 Å, and to H within 2.45, 2.2 and 2.25. A bond to O is broken or made if it passes that by 0.15 Å on both sides. Coordinates are in Å from the O, the vacant site, the H or the middle of two H.", "film's_making": "The film is modelled by 8 cubic, periodic and stoichiometric cells of 168 atoms, with no surface and no hydrogen of their own. A learned potential cooled each from a melt, at 10 K/ps from 1,900 to 700 K, at no pressure. r²SCAN relaxed the cells to zero pressure, though a cube keeps a shear stress of about 1 GPa, and aged them: it put a vacancy (neutral, and +2) or a proton at each O, or a hydride beside each metal atom, relaxed, undid that and relaxed again, and kept any form that was over 0.04 eV lower with no O–O or metal–metal bond. A wider search can still find lower ones. A sputtered or ALD film isn't made so, and its structure may differ.", "known_errors": "At 34 sites r²SCAN's search was repeated with twice the effort and another seed. Of their 50 lowest barriers, 37 stayed within 0.05 eV. The rest moved by a median of 24%, and three several-fold, mostly as the defect began in another form. At the full cutoff and with opposite finite differences, 12 hops' r²SCAN prefactors moved by 0.08 of a decade (root mean square; 20%), but the harmonic approximation itself wasn't tested. Converged again in cells eight times as large, in r²SCAN at the lower cutoff, 61 barriers moved by 0.10 eV (root mean square; 12% of their mean), and most where the defect rearranges the film widely. Nine more had saddles whose filled level lay over r²SCAN's conduction edge or within 0.3 eV of it, and at least four of those ionised. Even with their electrons kept at the defect, the nine fell by 25% on average (17% in HSE06 at those structures), and two by over 75%. At the same structures, 31 r²SCAN barriers differed in VASP by 0.05 eV (root mean square; 6%). Against the RPA at the same structures, 36 barriers of defects with H were on average 12% lower in r²SCAN, and 7 to 8% in HSE06 and DD-PBE0, while HISS's scattered by 12%. For 24 of bare vacancies, the root mean square difference was 5% in HSE06 and DD-PBE0, 10% in r²SCAN and 14% in HISS. ", "lab_check": "We found no measurement of single hops in a film, or of H⁻'s, so only H⁺'s long-range diffusion was tested. For H⁺ in crystalline In₂O₃, HSE06's diffusivity at 450 °C was 6 times the measured one, within our bar of 30 times, but its activation energy was 44% (0.21 eV) too high, which misses our bar of 25%. In amorphous InGaZnO₄, HSE06's diffusivity (a geometric mean of eight cells) was off from four measured ones by a factor of 12 (from the logarithms' root mean square), within the bar of 30, being about 12 times too low at 100 °C and 19 times too high at 400. Its activation energy was 54% (0.44 eV) over the slope through those four, which misses the bar of 25%, and the other methods' were 46 to 68% over. The search was widened after the first comparison, in which HSE06 had a factor of 14 and 61%. The four are from one study, by way of a later paper's figure, of films rich in H whose ratio we took to be 1:1:1, and don't lie on one line: deuterium's slope up to 200 °C is 0.89 eV, and H's from 300 °C is 1.29. In crystalline ZnO, where we set no bar as measured slopes disagree, HSE06's diffusivity at 300 °C was about 85 times two measured ones, which traps may lower. Models of films' anneals and transistors' drift that were built on like calculations have missed their tests against measurements.", "cell": {"atoms": "In12 Ga36 Zn24 O96", "side_Å": 12.84, "film's_density_g/cm³": 5.48}, "site": "cell 8, site 142, an O that was chosen at random, apart from its cell's others", "charges": [{"charge": "+1", "start": {"hydrogen_is": "a hydroxyl", "hydrogen": [{"nearest_O_Å": 0.981, "next_O_Å": 1.82, "between_those_O_Å": 2.74, "nearest_O's_metals": "Ga at 1.83 Å (4 O), Zn at 1.92 Å (4 O)", "Bader_charge_e": 0.63}]}, "search": "17 relaxations at neighbouring places, 27 NEBs and 20 saddles", "hops": [{"hop": "the proton moves to another O", "saddles_on_the_way": 2, "H_moves_Å": [2.06], "film's_change": {"furthest_move": "O by 0.61 Å", "move_over_0.5_Å": "1 O and 1 Zn", "bonds_made": "1 Zn–O"}, "saddle": {"its_unstable_mode_moves_most": "H", "hydrogen": [{"nearest_O_Å": 1.194, "next_O_Å": 1.24, "between_those_O_Å": 2.42, "nearest_O's_metals": "Ga at 1.81 Å (4 O), Zn at 1.89 Å (4 O)", "Bader_charge_e": 0.63}], "atoms_within_3.5_Å_of_the_moving_H_xyz": "H 0.00 0.00 0.00; O -0.17 0.95 -0.70; O 0.42 -0.91 0.74; Zn 1.69 0.98 -1.02; Zn 0.22 0.14 2.31; Zn -0.95 -2.32 0.42; O 1.85 -0.98 -1.78; Ga -0.80 2.64 -0.69; O -0.87 -2.42 -1.50; In 2.46 -1.72 0.33; O 3.08 0.35 0.24; O -1.14 1.55 2.47; O -2.94 -0.26 -1.57; O -2.56 -1.73 1.29; Ga 0.85 -2.50 -2.13; O 1.55 1.81 2.45", "imaginary_wavenumber_cm⁻¹": 788}, "end": {"hydrogen_is": "a hydroxyl", "hydrogen": [{"nearest_O_Å": 0.979, "next_O_Å": 1.96, "between_those_O_Å": 2.62, "nearest_O's_metals": "Zn at 1.94 Å (4 O), Zn at 2.11 Å (4 O), In at 2.23 Å (6 O)", "Bader_charge_e": 0.59}]}, "end_over_the_start_eV": {"r²SCAN": 0.16, "HSE06": 0.18, "DD-PBE0": 0.18, "HISS": 0.23, "HSE06, relaxed": 0.17}, "barrier_eV": {"r²SCAN": 0.33, "HSE06": 0.38, "DD-PBE0": 0.42, "HISS": 0.53, "HSE06, relaxed": 0.38}, "barrier's_range_across_methods": {"eV": 0.2, "percent_of_their_mean": 49}, "zero-point_change_eV": -0.13, "other_saddles_that_slow_it": [{"over_r²SCAN's_highest_eV": {"r²SCAN": -0.05, "HSE06": -0.06, "DD-PBE0": -0.08, "HISS": -0.1}, "imaginary_wavenumber_cm⁻¹": 79, "zero-point_change_eV": -0.01, "prefactor_THz": {"100 °C": 0.58, "250 °C": 0.51, "400 °C": 0.48}}], "rates": {"100 °C": {"prefactor_THz": 80.0, "log10_of_the_rate_per_second": {"r²SCAN": 7.9, "HSE06": 7.4, "DD-PBE0": 7.2, "HISS": 5.9, "HSE06, relaxed": 7.4}, "range_in_decades": 2.0, "H's_rate_over_D's": 1.1}, "250 °C": {"prefactor_THz": 28.0, "log10_of_the_rate_per_second": {"r²SCAN": 8.9, "HSE06": 8.6, "DD-PBE0": 8.4, "HISS": 7.5, "HSE06, relaxed": 8.6}, "range_in_decades": 1.4, "H's_rate_over_D's": 1.1}, "400 °C": {"prefactor_THz": 16.0, "log10_of_the_rate_per_second": {"r²SCAN": 9.5, "HSE06": 9.3, "DD-PBE0": 9.1, "HISS": 8.4, "HSE06, relaxed": 9.3}, "range_in_decades": 1.1, "H's_rate_over_D's": 1.1}}, "notes": ["Its rates, and H's over D's (in r²SCAN), count the other saddle given too, while the barrier and the prefactor beside them are those of r²SCAN's highest alone. A height over it is from single points at both saddles, as the search left them, with spin tested only at a narrow gap. Relaxed HSE06 takes HSE06's."]}, {"hop": "the proton moves to another O", "saddles_on_the_way": 1, "H_moves_Å": [0.76], "film's_change": {"furthest_move": "Ga by 0.96 Å", "move_over_0.5_Å": "1 Ga and 1 Zn", "bonds_broken": "1 Ga–O and 1 Zn–O", "bonds_made": "2 Ga–O and 1 Zn–O"}, "saddle": {"its_unstable_mode_moves_most": "H", "hydrogen": [{"nearest_O_Å": 1.168, "next_O_Å": 1.31, "between_those_O_Å": 2.47, "nearest_O's_metals": "Ga at 1.90 Å (4 O), Ga at 2.01 Å (4 O), Zn at 2.24 Å (4 O)", "Bader_charge_e": 0.63}], "atoms_within_3.5_Å_of_the_moving_H_xyz": "H 0.00 0.00 0.00; O -1.02 -0.40 -0.41; O 1.03 0.68 0.46; Ga -1.77 1.20 -1.09; Ga 0.63 2.46 0.30; Ga -0.67 -2.10 -1.44; Zn -2.16 -0.86 1.47; O -1.23 2.52 0.13; O 0.64 -2.78 -0.40; Zn 2.89 0.39 0.03; Zn 1.58 0.08 2.66; Zn 0.65 -2.68 1.54; O -0.90 1.78 -2.59; O 2.13 -1.53 2.00; O -0.99 -2.06 2.38; O 0.10 -1.46 -2.99", "imaginary_wavenumber_cm⁻¹": 637}, "end": {"hydrogen_is": "a hydroxyl", "hydrogen": [{"nearest_O_Å": 0.987, "next_O_Å": 1.82, "between_those_O_Å": 2.74, "nearest_O's_metals": "Ga at 1.85 Å (4 O), Zn at 2.07 Å (4 O)", "Bader_charge_e": 0.62}]}, "end_over_the_start_eV": {"r²SCAN": 0.03, "HSE06": 0.04, "DD-PBE0": 0.03, "HISS": 0.05, "HSE06, relaxed": 0.03}, "barrier_eV": {"r²SCAN": 0.35, "HSE06": 0.38, "DD-PBE0": 0.41, "HISS": 0.46, "HSE06, relaxed": 0.39}, "barrier's_range_across_methods": {"eV": 0.12, "percent_of_their_mean": 29}, "zero-point_change_eV": -0.1, "rates": {"100 °C": {"prefactor_THz": 23.0, "log10_of_the_rate_per_second": {"r²SCAN": 8.7, "HSE06": 8.2, "DD-PBE0": 7.8, "HISS": 7.1, "HSE06, relaxed": 8.1}, "range_in_decades": 1.6, "H's_rate_over_D's": 3.5}, "250 °C": {"prefactor_THz": 8.1, "log10_of_the_rate_per_second": {"r²SCAN": 9.6, "HSE06": 9.2, "DD-PBE0": 8.9, "HISS": 8.5, "HSE06, relaxed": 9.2}, "range_in_decades": 1.1, "H's_rate_over_D's": 2.5}, "400 °C": {"prefactor_THz": 4.7, "log10_of_the_rate_per_second": {"r²SCAN": 10.1, "HSE06": 9.8, "DD-PBE0": 9.6, "HISS": 9.2, "HSE06, relaxed": 9.8}, "range_in_decades": 0.9, "H's_rate_over_D's": 2.1}}}, {"hop": "the proton moves to another O", "saddles_on_the_way": 1, "H_moves_Å": [3.32], "film's_change": {"furthest_move": "Zn by 0.93 Å", "move_over_0.5_Å": "1 Zn and 1 O", "bonds_broken": "1 Zn–O", "bonds_made": "1 Zn–O"}, "saddle": {"its_unstable_mode_moves_most": "H", "hydrogen": [{"nearest_O_Å": 1.21, "next_O_Å": 1.24, "between_those_O_Å": 2.4, "nearest_O's_metals": "Ga at 1.80 Å (4 O), Zn at 1.90 Å (5 O)", "Bader_charge_e": 0.6}], "atoms_within_3.5_Å_of_the_moving_H_xyz": "H 0.00 0.00 0.00; O -1.02 -0.39 0.53; O 1.20 0.00 -0.30; Zn 0.38 -1.33 1.40; Ga -1.72 1.14 1.17; Ga 1.08 -0.11 -2.12; O -0.86 2.39 0.12; O -0.63 0.25 -2.67; O 1.00 -2.78 0.20; In 2.55 1.73 -0.27; O 1.78 1.88 1.71; O 1.94 1.49 -2.34; In -1.74 2.34 -1.80; Zn -2.15 -0.98 -2.48; O -1.00 1.93 2.66; Ga 0.30 3.01 1.61; O 2.16 -1.41 2.28", "imaginary_wavenumber_cm⁻¹": 868}, "end": {"hydrogen_is": "a hydroxyl", "hydrogen": [{"nearest_O_Å": 1.02, "next_O_Å": 1.56, "between_those_O_Å": 2.58, "nearest_O's_metals": "Ga at 1.89 Å (4 O), Zn at 2.01 Å (4 O), In at 2.33 Å (5 O)", "Bader_charge_e": 0.62}]}, "end_over_the_start_eV": {"r²SCAN": 0.07, "HSE06": 0.07, "DD-PBE0": 0.06, "HISS": 0.05, "HSE06, relaxed": 0.06}, "barrier_eV": {"r²SCAN": 0.81, "HSE06": 0.83, "DD-PBE0": 0.84, "HISS": 0.91, "HSE06, relaxed": 0.83}, "barrier's_range_across_methods": {"eV": 0.1, "percent_of_their_mean": 12}, "zero-point_change_eV": -0.1, "rates": {"100 °C": {"prefactor_THz": 33.0, "log10_of_the_rate_per_second": {"r²SCAN": 2.6, "HSE06": 2.3, "DD-PBE0": 2.1, "HISS": 1.3, "HSE06, relaxed": 2.3}, "range_in_decades": 1.4, "H's_rate_over_D's": 4.2}, "250 °C": {"prefactor_THz": 10.0, "log10_of_the_rate_per_second": {"r²SCAN": 5.2, "HSE06": 5.1, "DD-PBE0": 4.9, "HISS": 4.3, "HSE06, relaxed": 5.0}, "range_in_decades": 1.0, "H's_rate_over_D's": 2.8}, "400 °C": {"prefactor_THz": 5.8, "log10_of_the_rate_per_second": {"r²SCAN": 6.7, "HSE06": 6.6, "DD-PBE0": 6.4, "HISS": 6.0, "HSE06, relaxed": 6.6}, "range_in_decades": 0.8, "H's_rate_over_D's": 2.2}}}]}, {"charge": "−1", "start": {"hydrogen_is": "H on metal", "hydrogen": [{"nearest_O_Å": 2.543, "its_metals": "Ga at 1.77 Å (4 O), In at 1.91 Å (4 O)", "Bader_charge_e": -0.47}]}, "search": "43 relaxations at neighbouring places, 32 NEBs and 40 saddles, after pooling with another search in this cell", "ionising": "It can give electrons to the conduction band, as it becomes a hydroxyl. In r²SCAN the lowest such way found has its top 1.15 eV over the start. That is only an upper bound, and has no rate, since the band lies well over its true edge at this k-point.", "hops": [{"hop": "H moves among the metals", "saddles_on_the_way": 4, "at_the_highest": "a rearrangement on the way", "H_moves_Å": [4.7], "film's_change": {"furthest_move": "O by 1.73 Å", "move_over_0.5_Å": "3 O and 2 Zn", "bonds_broken": "2 Ga–O and 2 Zn–O", "bonds_made": "1 In–O, 1 Ga–O and 2 Zn–O"}, "saddle": {"its_unstable_mode_moves_most": "Zn", "hydrogen": [{"nearest_O_Å": 2.346, "its_metals": "Ga at 1.79 Å (4 O), Zn at 1.98 Å (4 O)", "Bader_charge_e": -0.5}], "moving_O's_metals": "Ga at 1.81 Å (4 O), Ga at 1.85 Å (5 O), Zn at 2.22 Å (4 O), Zn at 2.41 Å (4 O)", "atoms_within_3.5_Å_of_the_moving_O_xyz": "O 0.00 0.00 0.00; Ga -1.07 -0.94 -1.13; Ga 1.67 0.78 -0.20; Zn -1.84 0.64 1.05; Zn 0.64 -0.90 2.14; O -2.37 -1.06 0.19; O 2.12 0.23 1.60; O 0.89 2.50 0.42; O -0.67 0.56 2.59; O 2.30 -0.68 -1.45; O -0.15 -2.42 -1.67; O -1.85 0.05 -2.45; Ga 1.67 -2.39 -1.43; Zn -0.83 3.16 -0.25; O -2.38 2.41 0.66", "imaginary_wavenumber_cm⁻¹": 83}, "end": {"hydrogen_is": "H on metal", "hydrogen": [{"nearest_O_Å": 2.443, "its_metals": "Zn at 1.59 Å (3 O), Zn at 1.92 Å (4 O)", "Bader_charge_e": -0.45}]}, "end_over_the_start_eV": {"r²SCAN": 0.3, "HSE06": 0.31, "DD-PBE0": 0.33, "HISS": 0.34, "HSE06, relaxed": 0.31}, "barrier_eV": {"r²SCAN": 0.55, "HSE06": 0.55, "DD-PBE0": 0.57, "HISS": 0.6, "HSE06, relaxed": 0.55}, "barrier's_range_across_methods": {"eV": 0.05, "percent_of_their_mean": 9}, "zero-point_change_eV": -0.03, "other_saddles_that_slow_it": [{"over_r²SCAN's_highest_eV": {"r²SCAN": -0.03, "HSE06": -0.03, "DD-PBE0": -0.02, "HISS": -0.03}, "imaginary_wavenumber_cm⁻¹": 90, "zero-point_change_eV": -0.01, "prefactor_THz": {"100 °C": 23.0, "250 °C": 24.0, "400 °C": 25.0}}], "rates": {"100 °C": {"prefactor_THz": 20.0, "log10_of_the_rate_per_second": {"r²SCAN": 5.8, "HSE06": 5.7, "DD-PBE0": 5.5, "HISS": 5.0, "HSE06, relaxed": 5.7}, "range_in_decades": 0.7, "H's_rate_over_D's": 1.0}, "250 °C": {"prefactor_THz": 18.0, "log10_of_the_rate_per_second": {"r²SCAN": 7.8, "HSE06": 7.8, "DD-PBE0": 7.6, "HISS": 7.3, "HSE06, relaxed": 7.8}, "range_in_decades": 0.5, "H's_rate_over_D's": 1.0}, "400 °C": {"prefactor_THz": 18.0, "log10_of_the_rate_per_second": {"r²SCAN": 9.0, "HSE06": 9.0, "DD-PBE0": 8.8, "HISS": 8.6, "HSE06, relaxed": 9.0}, "range_in_decades": 0.4, "H's_rate_over_D's": 1.0}}, "notes": ["Its rates, and H's over D's (in r²SCAN), count the other saddle given too, while the barrier and the prefactor beside them are those of r²SCAN's highest alone. A height over it is from single points at both saddles, as the search left them, with spin tested only at a narrow gap. Relaxed HSE06 takes HSE06's."]}, {"hop": "from H on metal to a hydroxyl", "saddles_on_the_way": 3, "H_moves_Å": [2.26], "film's_change": {"furthest_move": "O by 1.19 Å", "move_over_0.5_Å": "2 O and 2 Zn", "bonds_broken": "1 In–O, 1 Ga–O and 2 Zn–O", "bonds_made": "1 In–O and 2 Zn–O"}, "saddle": {"its_unstable_mode_moves_most": "H", "hydrogen": [{"nearest_O_Å": 1.347, "next_O_Å": 2.73, "between_those_O_Å": 2.98, "nearest_O's_metals": "Ga at 1.83 Å (4 O), Zn at 1.99 Å (4 O), Zn at 2.00 Å (4 O)", "its_metals": "In at 1.86 Å (4 O)", "Bader_charge_e": 0.1}], "atoms_within_3.5_Å_of_the_moving_H_xyz": "H 0.00 0.00 0.00; O -0.73 -1.13 -0.10; In 1.08 1.51 -0.07; Zn 0.70 -2.15 -1.06; Ga -1.30 -1.44 1.61; Zn -1.99 -0.51 -1.51; O -0.63 0.01 2.65; O 2.34 -1.09 -1.20; O 0.23 -0.96 -2.71; O 2.25 1.21 1.81; Ga 1.25 0.08 2.87; O 1.27 1.62 -2.39; O -2.11 1.31 -1.99; O -0.36 3.22 0.50; Ga 1.93 -0.21 -2.84", "imaginary_wavenumber_cm⁻¹": 859}, "end": {"hydrogen_is": "a hydroxyl", "hydrogen": [{"nearest_O_Å": 1.02, "next_O_Å": 2.74, "between_those_O_Å": 2.98, "nearest_O's_metals": "Ga at 1.88 Å (4 O), Zn at 2.08 Å (4 O), Zn at 2.11 Å (4 O)", "Bader_charge_e": 0.46}], "trapped_electrons": {"of_the_highest_filled_level": "In with 4 O has 22% (and gains 0.81 e)"}}, "end_over_the_start_eV": {"r²SCAN": 0.47, "HSE06": 0.46, "DD-PBE0": 0.55, "HISS": 0.71, "HSE06, relaxed": 0.43}, "barrier_eV": {"r²SCAN": 0.68, "HSE06": 0.65, "DD-PBE0": 0.7, "HISS": 0.8, "HSE06, relaxed": 0.64}, "barrier's_range_across_methods": {"eV": 0.16, "percent_of_their_mean": 23}, "zero-point_change_eV": -0.06, "rates": {"100 °C": {"prefactor_THz": 230.0, "log10_of_the_rate_per_second": {"HSE06": 5.5, "DD-PBE0": 4.9, "HISS": 3.5, "HSE06, relaxed": 5.7}, "range_in_decades": 2.2, "H's_rate_over_D's": 2.2}, "250 °C": {"prefactor_THz": 140.0, "log10_of_the_rate_per_second": {"HSE06": 7.8, "DD-PBE0": 7.4, "HISS": 6.4, "HSE06, relaxed": 8.0}, "range_in_decades": 1.6, "H's_rate_over_D's": 1.7}, "400 °C": {"prefactor_THz": 110.0, "log10_of_the_rate_per_second": {"HSE06": 9.1, "DD-PBE0": 8.8, "HISS": 8.0, "HSE06, relaxed": 9.2}, "range_in_decades": 1.2, "H's_rate_over_D's": 1.5}}, "notes": ["At the saddle, in r²SCAN, the highest filled level lies over the conduction edge or within 0.3 eV of it, so in a larger cell the band may take its electrons.", "At the end, in r²SCAN and HSE06, the highest filled level lies over the conduction edge or within 0.3 eV of it, so in a larger cell the band may take its electrons."]}, {"hop": "H moves among the metals", "saddles_on_the_way": 1, "H_moves_Å": [1.66], "film's_change": {"furthest_move": "O by 1.53 Å", "move_over_0.5_Å": "1 O and 1 Zn", "bonds_broken": "2 Ga–O and 1 Zn–O", "bonds_made": "1 In–O and 2 Zn–O"}, "saddle": {"its_unstable_mode_moves_most": "H", "hydrogen": [{"nearest_O_Å": 2.296, "its_metals": "Ga at 1.67 Å (4 O)", "Bader_charge_e": -0.51}], "atoms_within_3.5_Å_of_the_moving_H_xyz": "H 0.00 0.00 0.00; Ga -0.70 1.52 -0.02; O 0.50 -1.57 1.61; Ga -0.46 -0.14 2.34; O 0.71 2.04 -1.10; In 2.00 0.26 -1.43; O -2.33 0.72 -0.56; O 0.87 -1.98 -1.35; O -0.32 1.66 1.92; Ga -0.08 -2.58 0.11; Ga -2.75 -0.77 0.40; O -1.85 -2.29 -0.26; Ga 2.33 -1.32 1.52; O 3.09 -0.15 0.31; O -2.28 -0.46 2.16; Zn -0.39 -1.69 -2.90", "imaginary_wavenumber_cm⁻¹": 145}, "end": {"hydrogen_is": "H on metal", "hydrogen": [{"nearest_O_Å": 2.215, "its_metals": "Ga at 1.71 Å (4 O), Ga at 1.78 Å (4 O)", "Bader_charge_e": -0.52}]}, "end_over_the_start_eV": {"r²SCAN": 0.6, "HSE06": 0.6, "DD-PBE0": 0.63, "HISS": 0.73, "HSE06, relaxed": 0.59}, "barrier_eV": {"r²SCAN": 0.78, "HSE06": 0.79, "DD-PBE0": 0.82, "HISS": 0.93, "HSE06, relaxed": 0.79}, "barrier's_range_across_methods": {"eV": 0.15, "percent_of_their_mean": 19}, "zero-point_change_eV": -0.04, "rates": {"100 °C": {"prefactor_THz": 31.0, "log10_of_the_rate_per_second": {"r²SCAN": 3.0, "HSE06": 2.8, "DD-PBE0": 2.4, "HISS": 0.9, "HSE06, relaxed": 2.8}, "range_in_decades": 2.1, "H's_rate_over_D's": 1.0}, "250 °C": {"prefactor_THz": 29.0, "log10_of_the_rate_per_second": {"r²SCAN": 6.0, "HSE06": 5.8, "DD-PBE0": 5.5, "HISS": 4.5, "HSE06, relaxed": 5.9}, "range_in_decades": 1.5, "H's_rate_over_D's": 1.0}, "400 °C": {"prefactor_THz": 28.0, "log10_of_the_rate_per_second": {"r²SCAN": 7.6, "HSE06": 7.5, "DD-PBE0": 7.3, "HISS": 6.5, "HSE06, relaxed": 7.6}, "range_in_decades": 1.2, "H's_rate_over_D's": 1.0}}}]}], "note_on_the_runs": "A run of rough relaxations has up to four, with the time of all and the steps of the longest.", "run_times": ["rough r²SCAN relaxations of a search, in our DFT code, 17 runs (169 atoms): 128 to 527 s each on 8 vCPUs (AMD EPYC, Intel Xeon).", "rough r²SCAN bands, with their saddles and descents, in our DFT code, 59 runs (169 atoms): 108 to 2,042 s each on 8 vCPUs (AMD EPYC, Intel Xeon).", "r²SCAN saddle search and single point, in our DFT code, 7 runs (169 atoms): 255 to 468 s each on 8 vCPUs (AMD EPYC, AMD EPYC 9755).", "single points in HSE06, DD-PBE0, HISS, with the search for lower states, in our DFT code, 10 runs (169 atoms): 38 to 109 s each on one H200.", "HSE06 saddle search and single point, in our DFT code, 5 runs (169 atoms): 29 to 37 s each on one H200.", "r²SCAN relaxation and single point, in our DFT code, 6 runs (169 atoms): 250 to 429 s each on 8 vCPUs (AMD EPYC, AMD EPYC 9755, Intel Xeon).", "HSE06 relaxation and single point, in our DFT code, 5 runs (169 atoms): 21 to 34 s each on one H200.", "the whole cell's rough r²SCAN force constants, by finite differences, in our DFT code, 7 runs (169 atoms): 175 to 213 s each on one H200.", "a rough r²SCAN saddle and its descents, in our DFT code (169 atoms): 607 s on 4 vCPUs (AMD EPYC 9755).", "single points in HSE06, DD-PBE0, HISS, with the search for lower states, in our DFT code, 2 runs (169 atoms): 39 to 40 s each on one H100.", "HSE06 saddle search and single point, in our DFT code (169 atoms): 27 s on one H100.", "HSE06 relaxation and single point, in our DFT code (169 atoms): 22 s on one H100.", "the whole cell's rough r²SCAN force constants, by finite differences, in our DFT code, 3 runs (169 atoms): 173 to 230 s each on one H100.", "single points in r²SCAN, HSE06, DD-PBE0, HISS, with the search for lower states, in our DFT code, 4 runs (169 atoms): 40 to 46 s each on one H100."]}